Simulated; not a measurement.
{"formula": "TiP3O9", "space_group": "Cc", "property": "effective masses", "method": {"name": "r²SCAN+U without spin–orbit coupling or phonons, as the bare bands' conductivity masses, averaged over each edge's carriers at 300 K", "program": "The DFT code and BoltzTraP2 26.3.1"}, "notes": ["A carrier's mass is the harmonic mean over directions.", "The distance to the next band is the least at one k-point, among the states within 0.1 eV of the edge.", "A density-of-states mass is that of one band with both spins which would hold as many carriers.", "The moments are held in their order, which a real crystal may have lost at 300 K. Another order, even of nearly the same energy, can halve or double a heavy mass.", "Values are capped at 50 mₑ. A heavier mass is only rough, and the interpolation's noise can make it far too light.", "These masses can depend strongly on the U, and with the same U two codes differed by a quarter in one of our tests. Real carriers in such a crystal may hop as small polarons, which are left out.", "Coordinates of k are in the reciprocal axes of the conventional cell.", "The remaining notes are on the crystal's structure and ground state.", "r²SCAN+U can choose the wrong magnetic order, or give one to a crystal that really has none.", "A U can give moments to a compound with one d electron that really has none, as it does the metal SrVO₃, and VO₂, whose ions really pair."], "caution": "Some of these results are doubtful; see the notes after them.", "structure": {"cell": {"a": 13.373, "b": 19.452, "c": 9.581, "beta": 127.24}, "sites": [["Ti", "4a", 0, 0.0794, 0], ["Ti", "4a", 0.0022, 0.4113, 0.0009], ["Ti", "4a", 0.4799, 0.2551, 0.9629], ["P", "4a", 0.1298, 0.1974, 0.3011], ["P", "4a", 0.1307, 0.1368, 0.8105], ["P", "4a", 0.1486, 0.4723, 0.8403], ["P", "4a", 0.2232, 0.3571, 0.7055], ["P", "4a", 0.2536, 0.3112, 0.2551], ["P", "4a", 0.2638, 0.0224, 0.7731], ["P", "4a", 0.3416, 0.1361, 0.6464], ["P", "4a", 0.3492, 0.1975, 0.1489], ["P", "4a", 0.3612, 0.468, 0.6774], ["O", "4a", 0.0205, 0.219, 0.2947], ["O", "4a", 0.0349, 0.1062, 0.8243], ["O", "4a", 0.0536, 0.4626, 0.8734], ["O", "4a", 0.0856, 0.1696, 0.6413], ["O", "4a", 0.101, 0.165, 0.1395], ["O", "4a", 0.1254, 0.311, 0.5643], ["O", "4a", 0.1285, 0.4705, 0.2236], ["O", "4a", 0.133, 0.3337, 0.0888], ["O", "4a", 0.148, 0.0141, 0.1291], ["O", "4a", 0.1588, 0.4011, 0.7701], ["O", "4a", 0.2118, 0.1455, 0.4594], ["O", "4a", 0.2147, 0.1907, 0.9633], ["O", "4a", 0.2265, 0.2594, 0.3583], ["O", "4a", 0.2328, 0.08, 0.8589], ["O", "4a", 0.2562, 0.4101, 0.6121], ["O", "4a", 0.2836, 0.4767, 0.0248], ["O", "4a", 0.3208, 0.0615, 0.6903], ["O", "4a", 0.3322, 0.2688, 0.2119], ["O", "4a", 0.3395, 0.3254, 0.861], ["O", "4a", 0.3413, 0.3646, 0.3828], ["O", "4a", 0.3554, 0.1862, 0.7742], ["O", "4a", 0.3671, 0.0175, 0.4247], ["O", "4a", 0.37, 0.1416, 0.2698], ["O", "4a", 0.3949, 0.4971, 0.8446], ["O", "4a", 0.4456, 0.1337, 0.6301], ["O", "4a", 0.4479, 0.2091, 0.125], ["O", "4a", 0.4664, 0.4418, 0.6792]], "relaxed_in": "r²SCAN+U (U = 1.4 eV on Ti)", "starting_structure": "a measured one from the Crystallography Open Database"}, "values": {"electron_mass_mₑ": 14, "electron_masses_by_direction_mₑ": {"at 11° from the normal to the bc plane": 7.3, "at 11° from c": 18, "along b": 41}, "electron_density_of_states_mass_mₑ": 6.2, "effective_density_of_conduction_states_at_300_K_per_cm3": 3.9e+20, "conduction_bottom_at": "Γ", "distance_to_the_next_conduction_band_of_its_spin_eV": 0.0, "distance_to_the_conduction_bottom_of_the_other_spin_eV": 0.64, "hole_mass_mₑ": "over 50", "hole_masses_by_direction_mₑ": {"at 3° from the normal to the bc plane": "over 50", "at 3° from c": "over 50", "along b": "over 50"}, "hole_density_of_states_mass_mₑ": 15, "effective_density_of_valence_states_at_300_K_per_cm3": 1.4e+21, "valence_top_at": "zone-boundary point k = (0.5, 0.5, −0.5)", "distance_to_the_next_valence_band_of_its_spin_eV": 0.0, "distance_to_the_valence_top_of_the_other_spin_eV": 2.86}, "ground_state": {"method": "r²SCAN+U", "program": "dft", "energy_above_hull_meV_per_atom": 0, "magnetic_order": "ferromagnetic", "kind_of_order_is_decided_in_this_method": false}, "notes_on_the_results": {"notes": ["The valence band comes within 0.02 eV of its top at Γ too.", "Holes, whose edge lies at the zone-boundary point k = (0.5, 0.5, −0.5): 96 mₑ at 3° from the normal to the bc plane, 180 at 3° from c and 280 along b, with a harmonic mean of 150. Their band comes within 0.02 eV of that edge at Γ, where the gap counts as direct. Their density-of-states mass, that of one band with both spins which would hold as many carriers as all their valleys do, is 14.8 mₑ. At the edge's own wavevector, the next band of its spin lies 0.03 eV lower. Among the states within 0.1 eV of the edge, that vertical distance falls to zero. The other spin's edge lies about 2.86 eV lower.", "The remaining notes are on the crystal's structure and ground state.", "The magnetic order is undecided, since the lowest states are too close to rank with confidence.", "The gap depends on the order: in r²SCAN+U and on the same k-points, another state, with opposed spins and no net moment, has a gap that is 0.05 eV wider."], "on_the_method": {"known_error": "We have no test on magnets or on bands as narrow as its electrons' and holes', whose masses depend strongly on the functional and the U, and whose real carriers often hop as small polarons."}}, "run_times": {"this_property": ["r²SCAN+U single point with band energies, 5 runs (78 atoms, 40 k-points, spin-polarised): from 2.1 min (bands at 1 k-point) to 26 min (bands at 320 k-points) on 16 vCPUs (AMD EPYC), summing to 62 min.", "BoltzTraP2, band interpolation and Boltzmann transport (78 atoms, 18 bands, 127 irreducible k-points): 5 s on 4 vCPUs (Intel Xeon).", "Together these used 17 vCPU-hours."]}}